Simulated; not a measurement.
{"material": "A free film of monoclinic (P2₁/c) Hf0.5Zr0.5O2 with (-101) faces, 8 layers of cations thick, at its crystal's own lattice, with 3 × (O replaced by NH) on each face of the cell", "series": ["A free film of monoclinic (P2₁/c) Hf0.5Zr0.5O2 with (-101) faces, 8 layers of cations thick, at its crystal's own lattice, with both faces ended alike. What changes is the ending.", "A free film of a compound in the phase monoclinic (P2₁/c) with (-101) faces, 8 layers of cations thick, at its crystal's own lattice, with 3 × (O replaced by NH) on each face of the cell. What changes is the compound.", "A free film of Hf0.5Zr0.5O2 with faces that come from the fluorite cube's {110}, 8 layers of cations thick, at its crystal's own lattice, with 3 × (O replaced by NH) on each face of the cell. What changes is the phase and its face.", "A free film of monoclinic (P2₁/c) Hf0.5Zr0.5O2 with (-101) faces, 8 layers of cations thick, at its crystal's own lattice, with n × (O replaced by NH) on each face of the cell. What changes is the number n."], "method": "Plane-wave PAW DFT in VASP 6.6.1, with static nuclei and a 600 eV cutoff, on a neutral periodic film of Hf8Zr8O26N6H6 with 14 Å of vacuum and a dipole correction. It was cut from the crystal's r²SCAN+rVV10 structure (indexed on a cell of 5.107, 5.209 and 5.268 Å at 90.0°, 99.2° and 90.0°), with a face of 5.209 × 6.726 Å at 90.0°. Hf and Zr fill alternate planes, which cross the film. Energies are on a 2×1 k-mesh that is shifted off Γ. Levels are on a 2×2 one with Γ, which can miss a band's edge, and so are HSE06's energies, as differences from r²SCAN+rVV10's. One-shot HSE06 is HSE06's energy and levels on r²SCAN+rVV10's orbitals, without self-consistency. There is no vibrational energy, substrate or electrode. The learned potential PET-MAD, with an electrostatic term of ours, relaxed 812 arrangements of a face on 2 cuts of the crystal, with the inside held, and then 57 whole films. With its steps, r²SCAN+rVV10 relaxed 8 structures, and this is the lowest that keeps the phase. The others ended +0.03, +0.03, +0.06, +0.09, +0.18, +0.18 and +0.27 eV from it. No larger cell was searched, and no other phase unless the film fell into it. Every atom was free, with no symmetry. The other functionals' values are single points on that structure and on its crystal's. By our own marks, a film keeps its phase if at most a twentieth of its middle layers' bonds break, as few are new, and as vectors they lie within 0.42 Å of the crystal's on average. A bond that moves by over 1.2 Å counts as broken.", "known_errors": ["We have no measured energy for this sort of ending.", "The crystals' ionisation energies in HSE06, one-shot or self-consistent, against 9 from photoemission on oxides and GaN: 7% off on average (our mark is 10%), and 3 are too large in size; the changes between them are 71% off (mark 50%), and 24 of 27 go the right way. This missed our marks.", "A search with twice the effort, from another seed, found a lower form, by over 0.02 J/m², in 3 of 34 films with an ending or moved ions that keep their phase. The largest gain was 0.09 J/m², or 8% of their mean surface energy.", "The records give the forms so found, but a film with no such start may have missed as much.", "With hydrogen on the faces, the levels depend on which of several nearly tied arrangements is lowest. In 33 of our first 94 watered films with several forms, those within 0.1 eV of each other differed by over 0.5 eV in the vacuum's step, and by up to 1.9 eV, or 30% of an ionisation energy.", "In PBEsol, Quantum ESPRESSO's energies for each area differ from VASP's by 1.1% on average, in 82 of our bare films.", "On average over the 306 of our bare Hf0.5Zr0.5O2 films that had both, one-shot HSE06 differs from self-consistent HSE06 by 0.2% in the energy for each area, +0.05 eV (+0.6%) in the ionisation energy and +0.13 eV (+2.4%) in the gap."], "thickness_at_the_crystal's_density_nm": 1.58, "r²SCAN+rVV10_phase": "Of the 78 bonds that its middle has as cut, it has broken 0, and it has made 2 new. As vectors they lie 0.26 Å from the crystal's. The coordination there is 6.7. So it keeps its phase.", "energies": {"about": "The film's energy over that of its crystal and the gases, for the area of its two faces, so it's their mean. The cell takes up 6 NH3 and gives off 6 H2O, as free molecules at 0 K.", "surface_energy_J_per_m2": {"r²SCAN+rVV10": 3.103, "r²SCAN": 2.924, "PBEsol": 2.635, "LDA": 2.84, "one-shot HSE06": 2.677, "HSE06": 2.673, "spread_as_percent_of_the_main_value": 15}, "the_compound's_usual_phase": "monoclinic (P2₁/c)", "the_film's_energy_over_that_phase's_crystal_and_the_gases_meV_per_cation": {"r²SCAN+rVV10": 848.1, "r²SCAN": 799.3, "PBEsol": 720.4, "LDA": 776.4, "one-shot HSE06": 731.7, "HSE06": 730.7}, "coverage": "8.56 × (O replaced by NH) per nm²", "energy_of_the_change_from_the_bare_film_eV": {"for": "each (O replaced by NH)", "r²SCAN+rVV10": 1.003, "r²SCAN": 1.018, "PBEsol": 0.898, "LDA": 0.92, "one-shot HSE06": 0.92, "HSE06": 0.92, "methods_agree_on_the_sign": "yes"}}, "r²SCAN+rVV10_stress": {"about": "The film's stress beyond its crystal's, as the mean of its two faces. It's positive where a face would shrink, and x is along the cell's first axis.", "surface_stress_N_per_m": {"xx": 1.25, "yy": 0.17, "xy": 0.0}}, "levels_eV": {"the_top's_vacuum_over_the_bottom's": {"r²SCAN+rVV10": -0.01, "r²SCAN": -0.01, "PBEsol": -0.01, "LDA": -0.01, "HSE06": -0.01}, "about_the_edges": "Against the vacuum beside each face. The film's own edges are its last filled and first empty levels, wherever in the film they lie. The crystal's edges are those of the bulk, placed by the mean potential at the middle layers' cations, so they leave out surface states and confinement.", "the_film's_own_edges": {"r²SCAN+rVV10": {"top": {"ionisation_energy": 4.79, "electron_affinity": 0.99}, "bottom": {"ionisation_energy": 4.8, "electron_affinity": 0.99}, "gap": 3.8}, "one-shot HSE06": {"top": {"ionisation_energy": 5.41, "electron_affinity": 0.68}, "bottom": {"ionisation_energy": 5.41, "electron_affinity": 0.68}, "gap": 4.73}, "HSE06": {"top": {"ionisation_energy": 5.34, "electron_affinity": 0.77}, "bottom": {"ionisation_energy": 5.35, "electron_affinity": 0.78}, "gap": 4.57}}, "the_crystal's_edges": {"r²SCAN+rVV10": {"top": {"ionisation_energy": 5.46, "electron_affinity": 1.2}, "bottom": {"ionisation_energy": 5.47, "electron_affinity": 1.2}, "gap": 4.27}, "one-shot HSE06": {"top": {"ionisation_energy": 6.2, "electron_affinity": 0.75}, "bottom": {"ionisation_energy": 6.2, "electron_affinity": 0.75}, "gap": 5.45}, "HSE06": {"top": {"ionisation_energy": 6.1, "electron_affinity": 0.75}, "bottom": {"ionisation_energy": 6.1, "electron_affinity": 0.75}, "gap": 5.35}}, "change_in_the_crystal's_ionisation_energy_from_the_bare_film_as_the_faces'_mean": {"r²SCAN+rVV10": -1.24, "one-shot HSE06": -1.24, "HSE06": -1.27, "methods_agree_on_the_sign": "yes"}}, "r²SCAN+rVV10_structure": {"about": "Coordinations are Hoppe's effective ones, with their weighted bond lengths. An anion's charge is Bader's, with its hydrogens'. A face's anions are those down to 1.2 Å under its outer layer of cations.", "space_group_within_0.05_A": "P2_1", "its_cut_leaves_two_like_faces": true, "the_crystal": {"coordination": 6.7, "bond_A": 2.134, "bader_charge_e": 2.66, "anions": ["4 O on 3 cations at 2.09 Å, -1.31 e", "4 O on 4 cations at 2.20 Å, -1.36 e"]}, "layers_of_cations_from_the_top": {"coordination": [5.8, 6.7, 6.8, 6.7, 6.7, 6.8, 6.7, 5.8], "bond_A": [2.134, 2.154, 2.151, 2.135, 2.135, 2.151, 2.154, 2.134], "bader_charge_e": [2.54, 2.59, 2.65, 2.67, 2.67, 2.65, 2.59, 2.54]}, "spacings_between_them_A": [1.568, 2.015, 2.009, 1.99, 2.009, 2.015, 1.569], "their_changes_from_the_crystal's_percent": [-20.7, 2.2, 1.6, 0.9, 1.6, 2.2, -20.7], "each_face's_anions_and_any_foreign_ones_inside": {"top": ["1 NH on 3 cations at 2.21 Å, -1.21 e", "1 NH2 on 2 cations at 2.31 Å, -0.64 e", "3 O on 3 cations at 2.09 Å, -1.32 e"], "bottom": ["1 NH on 3 cations at 2.21 Å, -1.21 e", "1 NH2 on 2 cations at 2.31 Å, -0.64 e", "3 O on 3 cations at 2.09 Å, -1.32 e"], "inside": ["2 N on 4 cations at 2.13 Å, -1.68 e"]}, "cell_A": [[5.209, 0.0, 0.0], [0.0, 6.726, 0.0], [0.0, 0.0, 31.7]], "fractional_positions": {"H": "0.5664 0.6059 0.7793; 0.8286 0.6161 0.7507; 0.0799 0.0893 0.7476; 0.5805 0.9123 0.2525; 0.3288 0.3852 0.2492; 0.0662 0.3953 0.2207", "N": "0.6331 0.6103 0.7491; 0.2145 0.0930 0.7243; 0.7420 0.3884 0.6617; 0.2426 0.6132 0.3383; 0.7150 0.9087 0.2757; 0.1334 0.3910 0.2509", "O": "0.6976 0.1048 0.7187; 0.2147 0.6061 0.7070; 0.7856 0.8093 0.6739; 0.2460 0.3181 0.6523; 0.2653 0.8817 0.6479; 0.7139 0.0710 0.6140; 0.7526 0.6427 0.5958; 0.2553 0.5870 0.5929; 0.2899 0.1466 0.5745; 0.7993 0.3289 0.5529; 0.7549 0.9057 0.5337; 0.2521 0.8389 0.5287; 0.2070 0.4087 0.5103; 0.7072 0.5930 0.4897; 0.7522 0.1628 0.4713; 0.2552 0.0961 0.4664; 0.2994 0.6728 0.4471; 0.7899 0.8551 0.4255; 0.7557 0.4146 0.4072; 0.2530 0.3589 0.4043; 0.2141 0.9305 0.3859; 0.7656 0.1198 0.3522; 0.7465 0.6832 0.3477; 0.2858 0.1923 0.3261; 0.7153 0.3952 0.2930; 0.1983 0.8966 0.2813", "Zr": "0.4657 0.3512 0.7084; 0.9483 0.1033 0.6679; 0.4673 0.8719 0.5869; 0.9637 0.6120 0.5387; 0.4638 0.3897 0.4614; 0.9676 0.1298 0.4131; 0.4489 0.8980 0.3322; 0.9662 0.6503 0.2916", "Hf": "0.4617 0.8508 0.7072; 0.0272 0.5994 0.6488; 0.5452 0.3520 0.6026; 0.0428 0.1285 0.5241; 0.5429 0.8733 0.4759; 0.0454 0.6497 0.3974; 0.5274 0.4018 0.3512; 0.9623 0.1506 0.2928"}}, "run_times": ["a crystal's r²SCAN+rVV10 relaxation in VASP, with steps from PET-MAD, 5 runs (12 to 24 atoms): 246 to 776 s each on 16 vCPUs (AMD EPYC, Intel Xeon).", "a search of the faces with the learned potential PET-MAD, 6 runs (48 to 54 atoms): 167 to 491 s each on 16 vCPUs (AMD EPYC, Intel Xeon).", "a film's r²SCAN+rVV10 relaxation in VASP, with steps from PET-MAD, 14 runs (48 to 54 atoms): 430 to 1,293 s each on 16 vCPUs (AMD EPYC, Intel Xeon).", "relaxations with the learned potential PET-MAD, 2 runs (48 to 54 atoms): 41 to 52 s each on 8 vCPUs (AMD EPYC).", "a film's single points in VASP, in r²SCAN+rVV10, r²SCAN, PBEsol and the LDA, with Bader's charges by critic2, 2 runs (48 to 54 atoms): 437 to 885 s each on 16 vCPUs (AMD EPYC, Intel Xeon).", "a film's one-shot HSE06 single point in VASP, after one in r²SCAN+rVV10, 2 runs (48 to 54 atoms): 672 to 1,074 s each on 16 vCPUs (AMD EPYC, Intel Xeon).", "a film's HSE06 single point in VASP, after one in r²SCAN+rVV10, 2 runs (48 to 54 atoms): 4,838 to 6,254 s each on 32 vCPUs (AMD EPYC, Intel Xeon).", "a crystal's single points in VASP, in r²SCAN+rVV10, r²SCAN, PBEsol and the LDA, with Bader's charges by critic2 (12 atoms): 119 s on 8 vCPUs (Intel Xeon).", "a crystal's one-shot HSE06 single point in VASP, after one in r²SCAN+rVV10, 2 runs (12 atoms): 100 to 210 s each on 8 vCPUs (AMD EPYC, Intel Xeon).", "a crystal's HSE06 single point in VASP, after one in r²SCAN+rVV10 (12 atoms): 904 s on 16 vCPUs (AMD EPYC).", "a crystal's single points in VASP, in r²SCAN+rVV10, r²SCAN, PBEsol and the LDA, with Bader's charges by critic2 (12 atoms): 322 s on 16 vCPUs (AMD EPYC).", "a crystal's HSE06 single point in VASP, after one in r²SCAN+rVV10 (12 atoms): 929 s on 32 vCPUs (AMD EPYC).", "a molecule's r²SCAN+rVV10 relaxation in VASP, and its single points in the other functionals, 2 runs (3 to 4 atoms): 344 to 457 s each on 16 vCPUs (AMD EPYC, Intel Xeon)."]}